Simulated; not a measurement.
{"formula": "K5SbO5", "space_group": "C2", "property": "refractive index and optical absorption", "method": {"name": "r²SCAN by independent particles, moved to HSE06's gap, without excitons, local fields, phonons or spin–orbit coupling", "program": "dft", "known_error": "In our tests on 54 crystals with direct gaps over 1.2 eV, it missed the refractive index measured below the gap by 3% on average, while Abbe numbers were about a quarter too high, and absorption near the edge was often only half the measured."}, "notes": ["If p, d or f levels of Sb form a band edge, spin–orbit coupling mixes them, which can brighten a weak or forbidden transition, though not one that parity forbids, and can shrink the spread between polarisations.", "The onsets share the error of HSE06's gap. In our tests on 31 oxides and halides of Zn, Cd, Ga, In, Ge, Sn or Sb, HSE06's gap was nearly always narrower than the measured one, by 0.55 eV on average.", "The remaining notes are on the crystal's structure and ground state.", "The gap in r²SCAN is typically 20 to 30% too narrow, by our tests."], "caution": "The crystal's structure or ground state is in some doubt; see the notes after the results.", "structure": {"cell": {"a": 11.565, "b": 5.496, "c": 7.061, "beta": 110.84}, "sites": [["K", "2a", 0, 0, 0], ["K", "4c", 0.1653, 0.4708, 0.3368], ["K", "4c", 0.1955, 0.4754, 0.8067], ["Sb", "2b", 0, 0.0107, 0.5], ["O", "2b", 0, 0.3608, 0.5], ["O", "4c", 0.1244, 0.9424, 0.3728], ["O", "4c", 0.1347, 0.9577, 0.773]], "relaxed_in": "r²SCAN", "starting_structure": "a calculated one from the Open Quantum Materials Database"}, "values": {"refractive_index_at_long_wavelengths": 1.68, "electronic_permittivity": 2.81, "refractive_index_at_589_nm": 1.72, "refractive_index_at_589_nm_by_polarisation": {"along b": 1.67, "at 20° from a": 1.73, "at 41° from c": 1.75}, "birefringence_at_long_wavelengths": 0.071, "birefringence_at_589_nm": 0.084, "abbe_number": 22, "onset_of_direct_absorption_at_1_per_μm_eV": 3.44, "onset_above_band_gap_eV": 0.58, "onset_of_direct_absorption_at_10_per_μm_eV": 4.41, "direct_absorption_at_589_nm_per_μm": 0, "efficiency_of_an_ideal_solar_cell_0.5_μm_thick_by_direct_absorption_percent": 1.5}, "ground_state": {"method": "r²SCAN", "program": "dft", "energy_above_hull_meV_per_atom": 57, "magnetic_order": "none"}, "notes_on_the_results": {"notes": ["Every transition is moved up by 1.02 eV, which makes the least direct gap 3.10 eV, as in HSE06. The band gap in HSE06 is 2.86 eV, and without phonons nothing is absorbed between the two.", "The transition across r²SCAN's least direct gap, at Γ, is forbidden or nearly so: its Kane energy 2|p|²/m is under 0.01 eV. The first transition at that point whose mean Kane energy is 1 eV or more lies 0.68 eV higher.", "Direct absorption that is under 1 per μm, but can still matter in a thick piece, begins at the least direct gap of 3.10 eV.", "Some polarisation reaches 1 per μm at 3.33 eV, and at 3.78 eV all of them do, a spread of 0.45 eV. The first polarisation lies nearly perpendicular to the ab plane and the last along b, 90° apart.", "Up to 10 eV, the mean ε₂, smoothed by 0.1 eV, has peaks of 1.4 at 5.6 eV and 3.2 at 8.3 eV.", "Sunlight (AM1.5G) offers 2.7 mA/cm² above the band gap of 2.86 eV, of which a film 500 nm thick on a mirror, with no reflection at its front, absorbs 0.6 by direct transitions. With only the radiative loss of a perfect absorber with that gap, a film's efficiency would be 1.5%.", "The remaining notes are on the crystal's structure and ground state.", "The crystal lies 57 meV per atom above another structure of this formula, one built by analogy with a form of Na₅TaO₅, in space group C2/c."]}, "run_times": {"this_property": ["HSE06 single point with band energies (11 atoms, 48 k-points, bands at 3 k-points): 22 s on 16 vCPUs (AMD EPYC).", "r²SCAN single point with independent-particle optics (11 atoms, 100 k-points, 87 bands, k·p interpolation between the k-points): 55 s on 4 vCPUs (AMD EPYC).", "r²SCAN single point with independent-particle optics (11 atoms, 100 k-points, 1 k-point for the optics, 18 empty bands): 28 s on 4 vCPUs (AMD EPYC).", "Together these used 11 vCPU-minutes."]}}